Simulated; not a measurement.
{"formula": "Au(SeO3)Cl", "space_group": "P-1", "property": "point defect", "of": {"defect": "S on Cl's site", "site": ["Cl", "2i", 0.2719, 0.1992, 0.432]}, "method": {"name": "HSE06 supercell at one k-point, with the atoms held where r²SCAN+rVV10 left them after a search in PBEsol, and corrected for its size", "program": "VASP 6.6.1, with our DFT code for the band gap and the permittivities, and pydefect 0.10.1 for the correction"}, "notes": ["Charges from +1 to −1 were calculated, in a supercell of 72 atoms whose images lie 10.8 Å apart. There, at one mean-value k-point, away from Γ, VASP relaxed eleven defect structures with PBEsol, and then, with r²SCAN+rVV10, the best at each charge that the defect held. A relaxation stops, often at its first step in the second functional, once it is predicted to gain under 4 meV more in the first or 8 meV in the second, and that gain is counted. One that runs out of steps may have up to 50 meV left. The size correction (after Kumagai and Oba) uses a static permittivity of 4.0 to 8.3 by axis. Of two sites it is on the one that is lowest at a charge of −1, by 0.20 eV in PBEsol. Its other charges were started only there, and on another site its levels may differ.", "VASP then ran HSE06 on three of the defect's structures and on the perfect cell, with the atoms held. Those are the states that were stable in r²SCAN or might become so, and the hybrid hasn't tested any other charge. The valence-band top is the perfect cell's highest level, moved by r²SCAN's step from its k-point to the true top, and the gap of 2.8 eV is HSE06's by our DFT code. These values leave out spin–orbit coupling, which hardly changes the ground state's gap.", "Only the nearest neighbours are listed, so longer bonds may be left out.", "The remaining notes are on the crystal's structure and ground state.", "In our tests on compounds of Rh, Ir, Pd, Pt or Au with oxygen or a halogen, the gap in r²SCAN+rVV10 was typically 30 to 50% narrower than HSE06's, which may itself be too wide."], "caution": "Some of these results are doubtful; see the notes after them.", "values": {"host_band_gap_eV": 2.75, "stable_charges": [1, 0, -1], "transition_levels": [{"charges": "+1/0", "above_valence_band_eV": 1.25, "below_conduction_band_eV": 1.51}, {"charges": "0/-1", "above_valence_band_eV": 2.52, "below_conduction_band_eV": 0.23}]}, "structure": {"cell": {"a": 4.171, "b": 9.725, "c": 10.543, "alpha": 80.25, "beta": 87.65, "gamma": 86.92}, "sites": [["Au", "1a", 0, 0, 0], ["Au", "1b", 0, 0, 0.5], ["Au", "2i", 0.003, 0.5801, 0.1864], ["Se", "2i", 0.2212, 0.7134, 0.8982], ["Se", "2i", 0.3072, 0.1337, 0.7263], ["Cl", "2i", 0.2719, 0.1992, 0.432], ["Cl", "2i", 0.357, 0.497, 0.654], ["O", "2i", 0.0288, 0.7628, 0.2457], ["O", "2i", 0.0864, 0.0043, 0.6831], ["O", "2i", 0.0695, 0.3982, 0.1261], ["O", "2i", 0.0886, 0.1706, 0.0699], ["O", "2i", 0.3447, 0.6468, 0.0502], ["O", "2i", 0.3766, 0.0459, 0.8788]], "relaxed_in": "r²SCAN+rVV10", "starting_structure": "a measured one from the Crystallography Open Database"}, "ground_state": {"method": "r²SCAN+rVV10", "program": "our DFT code", "energy_above_hull_meV_per_atom": 0, "magnetic_order": "none"}, "notes_on_the_results": {"notes": ["As the Fermi level rises through the gap, the defect's charge goes from +1 to 0, then −1. (+1/0) lies 1.25 eV above the valence-band top and 1.51 eV below the conduction-band bottom. (0/−1) lies 2.52 eV above the valence-band top and 0.23 eV below the conduction-band bottom.", "Counting from the valence-band top, the study from r²SCAN+rVV10's energies, in the same gap, has (+1/0) at 1.06 eV; (0/−1) at 2.41 eV.", "At a charge of −1, it has 1 Au at 2.28 Å and 1 Se at 2.57 Å, where Cl had 1 Au at 2.29 Å, and lies 0.4 Å off the site. At a charge of 0, with one unpaired electron and 84% of the atoms' spin on one S, it has 1 Au at 2.28 Å, where Cl had 1 Au at 2.29 Å. At a charge of +1, it has 1 Cl at 2.08 Å and 1 Au at 2.35 Å, where Cl had 1 Au at 2.29 Å, and lies 0.4 Å off the site, and one Cl atom has moved 1.4 Å towards the defect's site.", "At a charge of +1 at least one starting structure didn't settle, or rearranged the whole cell, and is left out.", "HSE06 often makes so wide a gap too narrow, by a few tenths of an eV or, in the widest, by over 2 eV, so levels may lie further from one edge or both than is given, and one just inside the true gap may be missed."], "on_the_method": {"known_error": "Only two deep acceptors' levels were checked, which were 0.06 and 0.13 eV deeper than measured."}}, "run_times": {"this_property": ["Our DFT code, r²SCAN single point (24 atoms, 24 k-points): 25 s on 4 vCPUs (AMD EPYC).", "Our DFT code, r²SCAN single point (24 atoms, 96 k-points): 20 s on 16 vCPUs (AMD EPYC).", "Our DFT code, r²SCAN single point with band energies, 3 runs (24 atoms, 24 k-points): from 13 s (bands at 30 k-points) to 21 s (bands at 109 k-points) on 16 vCPUs (AMD EPYC), summing to 54 s.", "Our DFT code, HSE06 single point with band energies (24 atoms, 24 k-points, bands at 1 k-point): 4.6 min on 16 vCPUs (Intel Xeon).", "Our DFT code, r²SCAN single point with band energies (24 atoms, 56 k-points, bands at 4 k-points): 14 s on 16 vCPUs (Intel Xeon).", "Our DFT code, r²SCAN DFPT Γ-point phonons, permittivity and Born charges with their ground state (24 atoms, 40 k-points, further k-points of its own for the field's response): 4.0 min on 16 vCPUs (Intel Xeon).", "pydefect, finite-size charge corrections, 12 runs: 2 to 3 s each on 4 vCPUs, summing to 29 s.", "Its runs, timed or not, include those on the perfect crystal, and the semilocal search for the defect's structures."]}}